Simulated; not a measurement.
{"formula": "BiSb", "space_group": "Pmma", "property": "band gap", "method": {"name": "HSE06, without phonons or spin–orbit coupling, but for the values that name the coupling", "program": "dft", "known_error": "In our tests HSE06 closed several narrow gaps, of up to 0.3 eV, and an optical one of 0.75 eV. A zero can also be false where the real crystal has a lower symmetry."}, "caution": "The crystal's structure or ground state is in some doubt; see the notes after the results.", "structure": {"cell": {"a": 4.369, "b": 6.327, "c": 4.818}, "sites": [["Bi", "2e", 0.25, 0, 0.2161], ["Sb", "2f", 0.25, 0.5, 0.3025]], "relaxed_in": "r²SCAN+rVV10", "starting_structure": "a calculated one from the Alexandria database"}, "values": {"band_gap_eV": 0.0, "band_gap_with_spin_orbit_eV": 0.0}, "ground_state": {"method": "r²SCAN+rVV10", "program": "dft", "energy_above_hull_meV_per_atom": 27, "band_gap_eV": 0.0, "band_gap_with_spin_orbit_eV": 0.0, "magnetic_order": "none"}, "notes_on_the_results": {"notes": ["The valence and conduction bands overlap, by at least 0.47 eV.", "When HSE06 is made self-consistent with spin–orbit coupling, any gap is still under 0.05 eV.", "The remaining notes are on the crystal's structure and ground state.", "The crystal lies 27 meV per atom above another structure of this formula, one from the Materials Project in space group R3m."]}, "run_times": {"this_property": ["HSE06 single point with band energies (4 atoms, 108 k-points, bands at 12 k-points): 24 s on 16 vCPUs (Intel Xeon).", "HSE06+SOC single point with band energies (4 atoms, 108 k-points, bands at 2 k-points): 77 s on 16 vCPUs (Intel Xeon).", "Together these used 27 vCPU-minutes."]}}